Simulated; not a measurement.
{"formula": "Sr4AlNbO8", "space_group": "P2_1/c", "property": "large polarons", "method": {"name": "r²SCAN, by Fröhlich's model and Feynman's solution of it, from the band masses, the Born charges and the vibrations at Γ", "program": "dft", "known_error": "In our tests on six simple semiconductors and halides, the electrons' coupling lay within 20% of the value that follows from measurements in five (listed by Devreese, arXiv:cond-mat/0004497) and was half of it in CuCl (whose measured phonon we took from memory), and holes, edges of d or f bands and compounds of Pb, Bi or Po weren't tested."}, "notes": ["Masses are in electron masses, at the polar phonons' energy from each band edge, and α is the Fröhlich coupling. The model leaves out short-range forces, which can trap a carrier whatever its α.", "Here k is in the reciprocal vectors of the cell that is given.", "The remaining notes are on the crystal's structure and ground state.", "In a wide-gap oxide of Ti, V, Nb, Ta, Mo or W, the gap in r²SCAN is typically 0 to 15% below the measured edge of absorption, by our tests."], "structure": {"cell": {"a": 7.175, "b": 5.821, "c": 19.715, "beta": 97.55}, "sites": [["Sr", "4e", 0.0019, 0.2499, 0.3651], ["Sr", "4e", 0.2115, 0.2205, 0.5463], ["Sr", "4e", 0.3611, 0.7162, 0.7906], ["Sr", "4e", 0.4738, 0.7516, 0.0966], ["Al", "4e", 0.2321, 0.7163, 0.4428], ["Nb", "4e", 0.1609, 0.2406, 0.7111], ["O", "4e", 0.0026, 0.5108, 0.7442], ["O", "4e", 0.049, 0.7099, 0.8747], ["O", "4e", 0.1604, 0.699, 0.0219], ["O", "4e", 0.2526, 0.0844, 0.9431], ["O", "4e", 0.2885, 0.0333, 0.1617], ["O", "4e", 0.2964, 0.5097, 0.1786], ["O", "4e", 0.3212, 0.2239, 0.2948], ["O", "4e", 0.439, 0.6589, 0.9216]], "relaxed_in": "r²SCAN", "starting_structure": "a calculated one from the Materials Project"}, "values": {"electron_frohlich_coupling": null, "electron_polaron_binding_meV": null, "electron_polaron_mass_m_e": null, "hole_frohlich_coupling": null, "hole_polaron_binding_meV": null, "hole_polaron_mass_m_e": null, "mean_longitudinal_polar_phonon_meV": 52}, "ground_state": {"method": "r²SCAN", "program": "dft", "energy_above_hull_meV_per_atom": 5, "magnetic_order": "none"}, "notes_on_the_results": {"notes": ["ε∞ is 3.64 and ε₀ is 28.7, and 1/ε∞ − 1/ε₀, as a mean over directions, is 0.238. The longitudinal polar modes that screen most lie between 20 and 98 meV. One mean stands for them only roughly.", "Electrons, at the zone-boundary point k = (0.5, 0, 0): the conductivity mass is 1.6, and α uses ⟨√m⟩² = 5.0, over 2 bands. Summed over the polar modes, α is 9.27, and with a mean phonon of 51 meV the length √(ħ/2mω) is 3.9 Å. The polaron is bound by 611 meV, and its mass is 2400. With the band's anisotropy, the coupling is taken to add to the polaron's mass as α = 17.33 would in a round band. The bands' mixing, which is left out, would make the polaron heavier. By direction and band, the masses run from about 0.56 to 280 or more, so one mass stands for them only roughly. The polaron's binding and mass are unsure, since so strongly coupled a carrier may well trap itself and hop, which a large polaron's model doesn't describe. None of these numbers for the electrons counts as a value, since in some directions their band turns back short of the energy at which its mass is fitted, which can make the conductivity mass several times too light.", "Holes, at Γ: their bands are flat in some direction, so they have no mass, and the model doesn't apply."]}, "run_times": {"this_property": ["r²SCAN DFPT Γ-point phonons, permittivity and Born charges with their ground state (56 atoms, 12 k-points, further k-points of its own for the field's response): 4.1 min on 16 vCPUs (AMD EPYC).", "r²SCAN single point with band energies, 4 runs (56 atoms, 12 k-points): from 15 s (bands at 10 k-points) to 78 s (bands at 105 k-points) on 16 vCPUs (AMD EPYC), summing to 3.1 min.", "Together these used 1.9 vCPU-hours."]}}